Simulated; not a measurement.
{"formula": "TaFe2Ru", "space_group": "F-43m", "property": "relaxed structure and formation energy", "method": {"name": "r²SCAN", "program": "dft", "known_error": "On magnetic metals in our tests, it missed measured formation enthalpies by 0.08 eV per atom and volumes by 2% on average. Its competing phases and elements may have used any of our builds. Put on one zero, their energies agreed within 0.13 meV per atom in nine of ten, but about one magnetic run in fifty ended in another state."}, "notes": ["A learned potential took the relaxation's first steps, and DFT finished it. No distortion of lower symmetry was looked for, except any that an order of spins or orbitals brings, so the crystal may be unstable against one.", "The values with spin–orbit coupling rest on a further run, with no atom moved and the spins started along c. All the others leave it out.", "The hull is built from a list of measured and predicted phases of these elements, in the same method. Most of those were relaxed by a learned potential and then loosely by DFT, which in a few left the potential's cell as it was.", "In our tests the cohesive energies of 22 transition metals missed by 0.4 eV per atom on average, and a compound carries its elements' errors in proportion.", "The states at the Fermi level are averaged over about 0.1 eV.", "A label such as Fe1 counts that element's sites, in the structure's order.", "The formation energy is relative to bcc Ta, ferromagnetic bcc Fe and hcp Ru.", "Our list of phases has no other structure of this formula, so none was compared.", "r²SCAN puts the magnetic metals Cr, Fe and Co too low in energy beside many of their compounds, so one that has been made can seem unstable, most of all where that element is among its competing phases. In our tests, the formation energies of CoSb, Co₂P, Zr₂Co, HfCo₂, FeGe, FeSi and Cr₃Si lay about 0.1 to 0.2 eV per atom above measured ones, but those of Pt's alloys with Cr or Fe (CrPt₃, FePt, FePt₃ and Fe₃Pt) lay about as far below.", "r²SCAN can give a metal moments that are too large, or that the real one lacks, and can choose the wrong order."], "structure": {"cell": {"a": 6.038}, "sites": [["Ta", "4a", 0, 0, 0], ["Fe", "4b", 0.5, 0.5, 0.5], ["Fe", "4c", 0.25, 0.25, 0.25], ["Ru", "4d", 0.75, 0.75, 0.75]], "relaxed_in": "r²SCAN", "before_relaxation": {"source": "a calculated one from the Open Quantum Materials Database", "space_group": "F-43m", "cell": {"a": 6.043}, "sites": [["Ta", "4a", 0, 0, 0], ["Fe", "4b", 0.5, 0.5, 0.5], ["Fe", "4c", 0.25, 0.25, 0.25], ["Ru", "4d", 0.75, 0.75, 0.75]]}}, "values": {"formation_energy_eV_per_atom": -0.149, "energy_above_hull_meV_per_atom": 66, "cohesive_energy_eV_per_atom": 6.04, "band_gap_eV": 0.0, "states_at_fermi_level_per_eV_per_atom": 0.28, "unenhanced_sommerfeld_coefficient_mJ_per_K2_per_mol_of_atoms": 0.65, "density_g_per_cm3": 11.88, "volume_Å3_per_atom": 13.76, "magnetic_order": "ferromagnetic", "kind_of_order_is_decided_in_this_method": true, "net_moment_μB_per_formula_unit": 4.95, "formation_energy_with_spin_orbit_eV_per_atom": -0.155, "band_gap_with_spin_orbit_eV": 0.0, "states_at_fermi_level_with_spin_orbit_per_eV_per_atom": 0.28, "dimensions_of_bonding": 3, "is_polar": false, "nearest_neighbours_Å": {"Fe–Fe": 2.61, "Ta–Fe": 2.61, "Ta–Ru": 2.61}, "neighbours": {"Ta": "10 Fe (4 at 2.61 and 6 at 3.02 Å) and 4 Ru at 2.61 Å", "Fe1": "4 Fe at 2.61 Å, 4 Ru at 2.61 Å and 6 Ta at 3.02 Å", "Fe2": "4 Ta at 2.61 Å, 4 Fe at 2.61 Å and 6 Ru at 3.02 Å", "Ru": "4 Ta at 2.61 Å and 10 Fe (4 at 2.61 and 6 at 3.02 Å)"}, "lowest_mixture_of_other_formulas": [{"formula": "TaRu", "space_group": "P2/m", "share_of_atoms": 0.5, "formation_energy_eV_per_atom": -0.429, "structure_is_from": "our own calculations"}, {"formula": "Fe", "share_of_atoms": 0.5}], "energy_above_that_mixture_meV_per_atom": 66}, "notes_on_the_results": {"notes": ["Its electrons could fill whole bands, but these overlap the next by at least 1.18 eV."]}, "run_times": {"relaxation_and_ground_state": ["r²SCAN single point, 17 runs: from 5 s (4 atoms, 8×8×8 k-mesh, light settings) to 46 s (16 atoms, 128 k-points, spin-polarised, light settings) on 4 vCPUs (AMD EPYC), summing to 5.2 min.", "r²SCAN relaxation (4 atoms, 9×9×9 k-mesh, spin-polarised, 4 steps): 13 s on 4 vCPUs (AMD EPYC).", "r²SCAN relaxation, 4 runs (spin-polarised): from 11 s (4 atoms, 16×16×16 k-mesh, 4 steps) to 15 s (8 atoms, 360 k-points, 7 steps) on 16 vCPUs (AMD EPYC), summing to 50 s.", "r²SCAN single point, 2 runs (4 atoms, 8×8×8 k-mesh, spin-polarised, light settings): 11 to 13 s each on 4 vCPUs (AMD EPYC).", "r²SCAN single point with band energies (4 atoms, 16×16×16 k-mesh, bands at 132 k-points, spin-polarised): 23 s on 4 vCPUs (AMD EPYC).", "r²SCAN single point with density of states (4 atoms, 14×14×14 k-mesh, spin-polarised): 14 s on 4 vCPUs (AMD EPYC).", "r²SCAN+SOC single point with density of states (4 atoms, 14×14×14 k-mesh): 28 s on 16 vCPUs (AMD EPYC).", "Together these used 47 vCPU-minutes."]}}